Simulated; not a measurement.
{"formula": "CrNi5Rh6", "space_group": "Cmmm", "property": "orbital make-up of the electronic states", "method": {"name": "r²SCAN, with Löwdin's projections of the states", "program": "our DFT code", "known_error": "In our tests on 61 crystals, our DFT code and VASP agreed within 0.05 eV on a centre and 1 point on a share nine times in ten, but another choice of orbitals often changes a share by 10 to 60% of itself, and typically moves a centre by 0.1 eV, or by 0.3 for an early metal's d and 0.7 for a metal's p."}, "notes": ["Our DFT code projects the states on free atoms' orbitals, made orthogonal by Löwdin's method, and our own script averages over energy, so counts and shares are approximate.", "A shell's centre is the mean energy of the middle 80% of its filled states, over all its element's atoms, and its marks are the means around their 10% and 90% points. Its count includes its share of the bonds, so a formally empty shell has one too.", "Energies are from the Fermi level, and states are counted down to −12 eV, or −17 for Cr 3d. A shell may have gaps between its marks, so its centre is a mean and needn't be a level. Weight in a distant band can pull a mark far out, and the centre too.", "Densities of states are of both spins, and are converged to about 5%, except beside narrow peaks and in dips. Those at the Fermi level are averaged over about 0.1 eV, so beside a steep edge they take in its tail.", "The rest of the states lies in shells that aren't named, such as most elements' outer s, or in no orbital, as between the atoms. Most metals' empty p shells aren't projected on, so their neighbours' counts and shares take in part of that weight.", "The remaining notes are on the crystal's structure and ground state.", "r²SCAN puts the magnetic metals Cr, Fe and Co too low in energy beside many of their compounds, so one that has been made can seem unstable, most of all where that element is among its competing phases.", "r²SCAN can give a metal moments that are too large, or that the real one lacks, and can choose the wrong order."], "caution": "The crystal's structure or ground state is in some doubt; see the notes after the results.", "structure": {"cell": {"a": 3.729, "b": 11.184, "c": 7.225}, "sites": [["Cr", "2a", 0, 0, 0], ["Ni", "2d", 0, 0, 0.5], ["Ni", "4i", 0, 0.3314, 0], ["Ni", "4j", 0, 0.3359, 0.5], ["Rh", "4l", 0, 0.5, 0.2492], ["Rh", "8n", 0, 0.1675, 0.2507]], "relaxed_in": "r²SCAN", "starting_structure": "a calculated one from the Alexandria database"}, "values": {"filled_shells": {"Cr 3d": {"electrons_per_atom": 4.9, "centre_eV": -2.51, "lower_mark_eV": -4.8, "upper_mark_eV": -0.6}, "Ni 3d": {"electrons_per_atom": 8.7, "centre_eV": -2.29, "lower_mark_eV": -4.4, "upper_mark_eV": -0.7}, "Rh 4d": {"electrons_per_atom": 8.3, "centre_eV": -3.02, "lower_mark_eV": -5.2, "upper_mark_eV": -0.7}}, "states_at_the_fermi_level_per_eV_per_atom": 0.96, "mean_states_per_eV_per_atom_in_ranges_from_the_fermi_level": {"−1.5 to 0 eV": 1.54, "−0.3 to 0 eV": 1.01, "0 to 0.3 eV": 1.09, "0 to 1.5 eV": 0.84}, "shares_at_the_fermi_level_percent": {"Rh 4d": 46, "Ni 3d": 39, "Cr 3d": 7, "the rest": 8}, "states_at_the_fermi_level_per_eV_per_atom_of_its_element": {"Cr 3d": 0.79, "Ni 3d": 0.91, "Rh 4d": 0.89}}, "ground_state": {"method": "r²SCAN", "program": "our DFT code", "energy_above_hull_meV_per_atom": 42, "magnetic_order": "ferrimagnetic"}, "notes_on_the_results": {"notes": ["Within 1.5 eV of the Fermi level the density of states, per eV and atom and averaged over about 0.1 eV, is highest (2.16) at the lower end of that range. Within 1.5 eV of the Fermi level it is lowest (0.41) at the upper end of that range.", "The remaining notes are on the crystal's structure and ground state.", "The ground state leaves out spin–orbit coupling, which is strong on Rh, and can change or remove the moments, and with them the order and any gap."]}, "run_times": {"this_property": ["Our DFT code, r²SCAN single point with density of states (12 atoms, 500 k-points, 3,249-point k-mesh for the density of states, spin-polarised): 3.0 min on 16 vCPUs (Intel Xeon)."]}}